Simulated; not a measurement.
{"formula": "Hf2N2S", "space_group": "Immm", "property": "point defect", "of": {"defect": "N on S's site"}, "method": {"name": "HSE06 supercell at one k-point, with the atoms held where r²SCAN left them after a search in PBEsol, and corrected for its size", "program": "VASP 6.6.1, with our DFT code for the band gap and the permittivities, and pydefect 0.10.1 for the correction", "known_error": "This sort of defect wasn't checked systematically, but donors' levels deeper than 0.1 eV were 0.3 eV from measured ones on average, and anion vacancies' 0.5 eV; it binds localised holes less deeply than our study in r²SCAN, by up to 2 eV in the widest gaps."}, "notes": ["Charges from +1 to −1 were calculated, in a supercell of 60 atoms whose images lie 10.7 Å apart. There, at one mean-value k-point, away from Γ, VASP relaxed ten defect structures with PBEsol, and then, with r²SCAN, the best at each charge that the defect held. A relaxation stops, often at its first step in the second functional, once it is predicted to gain under 4 meV more in the first or 8 meV in the second, and that gain is counted. One that runs out of steps may have up to 50 meV left. The size correction (after Kumagai and Oba) uses a static permittivity of 11 to 45 by axis.", "Only the nearest neighbours are listed, so longer bonds may be left out.", "The remaining notes are on the crystal's structure and ground state.", "A real form can lie above another if it is made at high pressure or temperature. DFT can also misrank two forms, as r²SCAN puts rutile above anatase, and hcp Co above bcc.", "The gap in r²SCAN is typically 20 to 30% too narrow, by our tests."], "caution": "Some of these results are doubtful; see the notes after them.", "values": {"host_band_gap_eV": 3.2, "stable_charges": null, "transition_levels": [{"charges": "0/-1", "above_valence_band_eV": 0.6, "below_conduction_band_eV": 2.6}]}, "structure": {"cell": {"a": 3.504, "b": 4.13, "c": 11.454}, "sites": [["Hf", "4i", 0, 0, 0.174], ["N", "4j", 0.5, 0, 0.2786], ["S", "2b", 0, 0.5, 0.5]], "relaxed_in": "r²SCAN", "starting_structure": "a calculated one from the Materials Project"}, "ground_state": {"method": "r²SCAN", "program": "our DFT code", "energy_above_hull_meV_per_atom": 44, "magnetic_order": "none"}, "notes_on_the_results": {"notes": ["VASP then ran HSE06 on two of the defect's structures and on the perfect cell, with the atoms held. Those are the states that were stable in r²SCAN or might become so, and the hybrid hasn't tested any other charge. The valence-band top is the perfect cell's highest level, moved by r²SCAN's step from its k-point to the true top, and the gap of 3.2 eV is HSE06's by our DFT code. These values leave out spin–orbit coupling, which hardly changes the ground state's gap.", "The study in r²SCAN has these doubts. A separate search, for the crystal's doping limits, found this defect lower, with a formation energy at the valence-band top of 6.57 eV at a charge of −2. So which charges are stable isn't settled, nor is any level or energy that this undercuts. The hybrid ran only on its structures, so a level beside a charge of −2 isn't settled here either.", "As the Fermi level rises through the gap, the defect's charge seems to go from 0 to −1. (0/−1) lies 0.60 eV above the valence-band top and 2.60 eV below the conduction-band bottom. No positive state was found to be stable in the gap (but no starting structure put a second hole into the first one's distortion).", "Counting from the valence-band top, the study from r²SCAN's energies, in the same gap, has (0/−1) at 0.37 eV. That study's energy at a charge of 0 isn't plain r²SCAN's, whose self-interaction tends to spread a carrier. The trapped hole's energy is taken from its orbital, as calculated in the same structure without that carrier.", "At a charge of −1, it has 4 Hf at 2.15 to 2.76 Å and 2 N at 3.12 Å, where S had 4 Hf at 2.65 Å and 2 N at 3.19 Å, and lies 0.3 Å off the site. At a charge of 0, with one unpaired electron and 85% of the atoms' spin on one N, it has 4 Hf at 2.33 to 2.76 Å and 2 N at 3.13 Å, where S had 4 Hf at 2.65 Å and 2 N at 3.19 Å.", "With self-interaction taken out, the study in r²SCAN traps a hole 0.37 eV from the valence-band top, at a charge of 0. Methods can differ by half an eV or more on such a carrier, even on one structure.", "HSE06 often makes so wide a gap too narrow, by a few tenths of an eV or, in the widest, by over 2 eV, so levels may lie further from one edge or both than is given, and one just inside the true gap may be missed.", "The remaining notes are on the crystal's structure and ground state.", "The crystal lies 44 meV per atom above another structure of this formula, one built by analogy with a form of Zr₂N₂S, in space group P6_3/mmc."]}, "run_times": {"this_property": ["Our DFT code, r²SCAN single point (5 atoms, 144 k-points): 6 s on 4 vCPUs (AMD EPYC).", "Our DFT code, HSE06 single point with band energies (5 atoms, 144 k-points, bands at 3 k-points): 44 s on 16 vCPUs (AMD EPYC).", "Our DFT code, r²SCAN single point with band energies (5 atoms, 243 k-points, bands at 4 k-points): 6 s on 4 vCPUs (AMD EPYC).", "Our DFT code, r²SCAN DFPT Γ-point phonons, permittivity and Born charges with their ground state (5 atoms, 200 k-points, further k-points of its own for the field's response): 25 s on 16 vCPUs (AMD EPYC).", "pydefect, finite-size charge corrections, 19 runs: 2 to 6 s each on 4 vCPUs (AMD EPYC), summing to 45 s.", "Its runs, timed or not, include those on the perfect crystal, and the semilocal search for the defect's structures."]}}